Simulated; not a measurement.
{"formula": "K2SeBr6", "space_group": "Fm-3m", "property": "electronic permittivity and Born charges", "method": {"name": "HSE06 perturbation theory, with the ions held, on the structure from r²SCAN+rVV10", "program": "dft", "known_error": "In our tests of HSE06 on 19 crystals without moments, the electronic permittivity was typically 2% from the measured one, and at worst 35% too low."}, "notes": ["The indices and the reflectance, at normal incidence, hold well below the gap and above the vibrations, and the polarisability is by Clausius and Mossotti's relation.", "Tensors have x along a and y in the plane of a and b, and a Born tensor is that of the atom at its site's listed position, with a row for each direction of the field.", "The remaining notes are on the crystal's structure and ground state.", "A real form can lie above another if it is made at high pressure or temperature. DFT can also misrank two forms, as r²SCAN puts rutile above anatase, and hcp Co above bcc.", "The gap of a halide in r²SCAN+rVV10 is typically 25 to 35% too narrow, by our tests."], "caution": "Some of these results are doubtful; see the notes after them.", "structure": {"cell": {"a": 10.357}, "sites": [["K", "8c", 0.25, 0.25, 0.25], ["Se", "4a", 0, 0, 0], ["Br", "24e", 0.2482, 0, 0]], "relaxed_in": "r²SCAN+rVV10", "starting_structure": "a measured one from the Crystallography Open Database"}, "values": {"electronic_permittivity": 4.36, "refractive_index": 2.09, "principal_refractive_indices": [2.089, 2.089, 2.089], "birefringence": 0.0, "reflectance_below_the_gap": 0.124, "electronic_polarisability_Å3_per_formula_unit": 35.0, "electronic_permittivity_tensor": [[4.36, 0, 0], [0, 4.36, 0], [0, 0, 4.36]], "born_charges_e": [{"site": "K", "mean": 1.28}, {"site": "Se", "mean": 4.46}, {"site": "Br", "mean": -1.17, "tensor": [[-2.7, 0, 0], [0, -0.41, 0], [0, 0, -0.41]]}]}, "ground_state": {"method": "r²SCAN+rVV10", "program": "dft", "energy_above_hull_meV_per_atom": 8, "magnetic_order": "none"}, "notes_on_the_results": {"notes": ["The structure's stability wasn't tested in HSE06. In r²SCAN+rVV10 a vibration at Γ is imaginary, at 29i cm⁻¹.", "The remaining notes are on the crystal's structure and ground state.", "The crystal lies 8 meV per atom above another structure of this formula, one built by analogy with a form of K₂TeBr₆, in space group P2_1/c."]}, "run_times": {"this_property": ["HSE06 single point (9 atoms, 16 k-points): 8 s on 16 vCPUs (Intel Xeon).", "HSE06 DFPT permittivity and Born charges with their ground state (9 atoms, 16 k-points, 32-point k-mesh for the field's response in a reduced basis, 600-point k-mesh for the sum of the electric susceptibility, 2×2×2 k-mesh for the exact exchange in that response): 5.5 min on 16 vCPUs (AMD EPYC).", "Together these used 90 vCPU-minutes."]}}